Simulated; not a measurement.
{"formula": "PbMnO3", "space_group": "P2/c", "property": "band gap", "method": {"name": "HSE06, without phonons or spin–orbit coupling", "program": "dft", "known_error": "In our tests on 44 magnetic insulators of 3d metals, HSE06 missed the measured gap, mostly an edge of absorption, by 0.7 eV on average, and was usually too wide."}, "notes": ["The least direct gap is taken within one spin.", "Spin–orbit coupling, which is left out, may narrow or close this gap.", "In our tests on 186 insulators with lead, it took 0.3 eV off the gap in the median, and up to 1.4.", "HSE06's band edges were sought on its k-mesh, at points where the ground state's bands lie at or near their edges, and where its own levels pointed to a narrower gap. So a place that symmetry doesn't fix is usually taken from those bands, and is only rough.", "HSE06 can hold up moments and open a false gap in a compound that is really a metal, as many with one d electron or a mixed valence are.", "HSE06 with spin–orbit coupling isn't set up here for magnets.", "Coordinates of k are in the reciprocal axes of the conventional cell.", "The remaining notes are on the crystal's structure and ground state.", "r²SCAN+U+rVV10 can choose the wrong magnetic order, or give one to a crystal that really has none."], "caution": "The crystal's structure or ground state is in some doubt; see the notes after the results.", "values": {"band_gap_eV": 0.09, "gap_type": "indirect", "valence_top_at": "near k = (0.14, 0.5, 0.41)", "conduction_bottom_at": "near k = (0.14, 0.5, 0.28)", "least_direct_gap_eV": 0.15, "least_direct_gap_at": "near k = (0.14, 0.5, 0.37)", "band_gap_with_spin_orbit_eV": null, "sizes_of_the_largest_moments_within_atomic_spheres_μB": {"Mn": 2.83}}, "structure": {"cell": {"a": 10.066, "b": 5.712, "c": 4.949, "beta": 96.42}, "sites": [["Pb", "4g", 0.3704, 0.2193, 0.4768], ["Mn", "2e", 0, 0.1259, 0.25], ["Mn", "2e", 0, 0.6238, 0.25], ["O", "4g", 0.0971, 0.3773, 0.1053], ["O", "4g", 0.0973, 0.1252, 0.6048], ["O", "4g", 0.4023, 0.1783, 0.9686]], "relaxed_in": "r²SCAN+U+rVV10 (U = 1.7 eV on Mn)", "starting_structure": "a calculated one from the Materials Project"}, "ground_state": {"method": "r²SCAN+U+rVV10", "program": "dft", "energy_above_hull_meV_per_atom": 132, "band_gap_eV": 0.0, "band_gap_with_spin_orbit_eV": 0.0, "magnetic_order": "ferromagnetic", "kind_of_order_is_decided_in_this_method": false}, "notes_on_the_results": {"notes": ["At their nearest, the two edges' k-points lie 0.17 Å⁻¹ apart.", "Both edges belong to the majority spin.", "The remaining notes are on the crystal's structure and ground state.", "The crystal lies 132 meV per atom above another structure of this formula, one from Alexandria in space group R-3.", "The magnetic order is undecided, since the lowest states are too close to rank with confidence.", "The crystal comes out as a metal with its U, which suits insulators: a U favours moments, and an order of charges or orbitals that would open a gap can be missed."]}, "run_times": {"this_property": ["HSE06 single point with band energies, 4 runs (20 atoms, 60 k-points, spin-polarised): from 2.6 min to 4.9 min (both of those: bands at 18 k-points) on 16 vCPUs (Intel Xeon), summing to 13 min.", "PBEsol+U single point, 6 runs (20 atoms, 12 k-points, spin-polarised): 13 to 28 s each on 4 vCPUs (Intel Xeon), summing to 2.2 min.", "PBEsol+U search for the lowest filling of the orbitals (20 atoms, 12 k-points, spin-polarised, light settings): 30 s on 4 vCPUs (Intel Xeon).", "Together these used 3.7 vCPU-hours."]}}